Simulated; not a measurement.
{"formula": "Hf2ZrCo2", "space_group": "P4/mbm", "property": "relaxed structure and formation energy", "method": {"name": "r²SCAN", "program": "dft", "known_error": "On magnetic metals in our tests, it missed measured formation enthalpies by 0.08 eV per atom and volumes by 2% on average. Its competing phases and elements may have used any of our builds. Put on one zero, their energies agreed within 0.13 meV per atom in nine of ten, but about one magnetic run in fifty ended in another state."}, "notes": ["A learned potential took the relaxation's first steps, and DFT finished it. No distortion of lower symmetry was looked for, except any that an order of spins or orbitals brings, so the crystal may be unstable against one.", "The values with spin–orbit coupling rest on a further run, with no atom moved and the spins started along c. All the others leave it out.", "The hull is built from a list of measured and predicted phases of these elements, in the same method. Most of those were relaxed by a learned potential and then loosely by DFT, which in a few left the potential's cell as it was.", "In our tests the cohesive energies of 22 transition metals missed by 0.4 eV per atom on average, and a compound carries its elements' errors in proportion.", "The states at the Fermi level are averaged over about 0.1 eV.", "The formation energy is relative to hcp Hf, ω-Zr (lower in r²SCAN than its usual form) and ferromagnetic fcc Co (lower in r²SCAN than its usual form).", "Our list of phases has no other structure of this formula, so none was compared.", "r²SCAN puts the magnetic metals Cr, Fe and Co too low in energy beside many of their compounds, so one that has been made can seem unstable, most of all where that element is among its competing phases. In our tests, the formation energies of CoSb, Co₂P, Zr₂Co, HfCo₂, FeGe, FeSi and Cr₃Si lay about 0.1 to 0.2 eV per atom above measured ones, but those of Pt's alloys with Cr or Fe (CrPt₃, FePt, FePt₃ and Fe₃Pt) lay about as far below.", "r²SCAN can give a metal moments that are too large, or that the real one lacks, and can choose the wrong order."], "structure": {"cell": {"a": 7.303, "c": 3.239}, "sites": [["Hf", "4g", 0.1595, 0.6595, 0], ["Zr", "2b", 0, 0, 0.5], ["Co", "4h", 0.3682, 0.8682, 0.5]], "relaxed_in": "r²SCAN", "before_relaxation": {"source": "a calculated one from the Alexandria database", "space_group": "P4/mbm", "cell": {"a": 7.191, "c": 3.33}, "sites": [["Hf", "4g", 0.1626, 0.6626, 0], ["Zr", "2b", 0, 0, 0.5], ["Co", "4h", 0.3718, 0.8718, 0.5]]}}, "values": {"formation_energy_eV_per_atom": -0.149, "energy_above_hull_meV_per_atom": 181, "cohesive_energy_eV_per_atom": 5.72, "band_gap_eV": 0.0, "states_at_fermi_level_per_eV_per_atom": 1.09, "unenhanced_sommerfeld_coefficient_mJ_per_K2_per_mol_of_atoms": 2.57, "density_g_per_cm3": 10.88, "volume_Å3_per_atom": 17.28, "magnetic_order": "antiferromagnetic", "kind_of_order_is_decided_in_this_method": true, "net_moment_μB_per_formula_unit": 0.0, "formation_energy_with_spin_orbit_eV_per_atom": -0.158, "band_gap_with_spin_orbit_eV": 0.0, "states_at_fermi_level_with_spin_orbit_per_eV_per_atom": 1.11, "dimensions_of_bonding": 3, "is_polar": false, "nearest_neighbours_Å": {"Hf–Co": 2.68, "Zr–Co": 2.86}, "neighbours": {"Hf": "6 Co (4 at 2.68 and 2 at 2.70 Å), 4 Zr at 3.19 Å and 3 Hf (2 at 3.24 and 1 at 3.29 Å)", "Zr": "4 Co at 2.86 Å, 8 Hf at 3.19 Å and 2 Zr at 3.24 Å", "Co": "6 Hf (4 at 2.68 and 2 at 2.70 Å), 1 Co at 2.72 Å and 2 Zr at 2.86 Å"}, "lowest_mixture_of_other_formulas": [{"formula": "HfCo", "space_group": "Pm-3m", "share_of_atoms": 0.8, "formation_energy_eV_per_atom": -0.412, "structure_is_from": "the Materials Project"}, {"formula": "Zr", "share_of_atoms": 0.2}], "energy_above_that_mixture_meV_per_atom": 181}, "run_times": {"relaxation_and_ground_state": ["The learned potential PET-OMat, first guess at the structure, which DFT may not use (10 atoms): 10 s on 4 vCPUs (AMD EPYC).", "r²SCAN single point, 9 runs: from 14 s (10 atoms, 192 k-points, light settings) to 84 s (20 atoms, 96 k-points, spin-polarised, light settings) on 4 vCPUs (Intel Xeon), summing to 7.5 min.", "r²SCAN single point, 6 runs (spin-polarised): from 11 s to 44 s (both of those: 20 atoms, 96 k-points, light settings) on 16 vCPUs, summing to 2.5 min.", "r²SCAN relaxation, 2 runs (10 atoms, 216 k-points, spin-polarised): 17 s (6 steps) and 50 s (5 steps) on 16 vCPUs (Intel Xeon).", "r²SCAN single point with band energies (10 atoms, 500 k-points, bands at 230 k-points, spin-polarised): 88 s on 16 vCPUs (Intel Xeon).", "r²SCAN single point with density of states (10 atoms, 108 k-points, 864-point k-mesh for the density of states, spin-polarised): 23 s on 16 vCPUs (Intel Xeon).", "r²SCAN+SOC single point with density of states (10 atoms, 108 k-points, 864-point k-mesh for the density of states): 75 s on 16 vCPUs (Intel Xeon).", "Together these used 2.3 vCPU-hours."]}}